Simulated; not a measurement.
{"kind": "a ferroelectric domain wall's energy and its barrier to moving", "material": "LiI", "phase": "wurtzite (P6₃mc), whose non-polar parent has flat hexagonal layers. That phase is assumed, and needn't be the stable one, nor switch in practice", "condition": "a bulk crystal strained across its polar axis, by +3% in both directions, with c relaxed, as in a film", "wall": "180° wall on (31-40), an IDB* with a kink every 3½ cells, whose step moves those kinks", "method": "Plane-wave PAW DFT at 0 K, with no applied field and no zero-point energy, in our DFT code, whose builds are named with the runs below. The main method is r²SCAN+rVV10, on whose forces the structures were relaxed. The periodic cell has 140 sites and two walls, and is 39 Å long. Its first two vectors are the single domain's, and its third was free, under that domain's own stress, so that the energies are enthalpies. The two domains were joined at a plane and relaxed, from 3 starts. The learned potential PET-MAD then relaxed 15 shaken or shifted copies of one wall, and DFT tried 2 of the other forms that it found. The step is a climbing elastic band of 7 images, on which one wall moves by 1.11 Å to its next like place, everywhere at once. PET-MAD relaxed 4 starting paths, and DFT 1 of them, with steps that the potential proposed. All that was done again in r²SCAN and PBEsol, each from its own relaxed crystal. The values in LDA and HSE06 are single points on the main method's structures, stretched to each one's own lattice, which tend to agree better than separate relaxations would. Our DFT code's energies are on a 3×2×1 k-mesh through Γ, where the relaxations had it shifted, at a cutoff of 390 eV (300 in HSE06). Its search for lower electronic states was on for each of those points, which were closed shells, without spin. A real wall moves far more easily, by small nuclei and with the help of heat.", "numerical_checks": "In a few early wurtzites and PbTiO₃, VASP's wall energies and barriers on the same structures lay within 3% of these. In 19 walls a search three times as wide changed no energy by over 0.1%, and lowered no barrier by over 3.4 mJ/m² (7%). In short cells of 17 wurtzites and PbTiO₃ the RPA's wall energies lay 3 to 14% over r²SCAN's, and its barriers within 9%. In AgI, CuI and CuBr its energies were 25 to 290% higher, and its barriers up to 41%. In nine fluorites its energies lay within 3%, but for the Pbca wall's, which were about 10 mJ/m² (35 to 71%) lower, and its barriers were up to 54% higher. In longer cells GaN's values moved by under 1%, and the energy and barrier of PbTiO₃'s 90° wall by 1.5 and 11%.", "series": ["The 180° wall on (31-40), an IDB* with a kink every 3½ cells, whose step moves those kinks, in bulk LiI that is strained across its polar axis, changing the biaxial strain"], "lab_check": "No measured barrier or binding energy was found, nor any directly measured wall energy, so those are unchecked. The main method met five of six marks on walls' structure and gap, which were set beforehand. At GaN's (10-10) wall one domain's Ga layers lie 7.5 pm along c from the other's N layers, against a measured 8 ± 1 (7% less), and the wall expands by 4.7 pm, against 0 ± 4, which is the miss (1.7% of the planes' spacing; Labat et al., doi:10.1021/acsnano.5b03857). That plane is lower than (11-20), as is seen. The gap there is unchanged within 0.4%, where luminescence suggests a fall of 0.55% (arXiv:1607.04036). That met its mark only barely, so small changes of a gap shouldn't be trusted. In GaN with 31% Sc, the steps between facing columns are 2% larger for the metals, and 15% smaller for N, than those imaged in a film that its authors modelled at that share (arXiv:2312.08645).", "wall_energy_mJ_per_m2": {"r²SCAN+rVV10": 22.0, "r²SCAN": 18.2, "PBEsol": 17.6, "LDA": 22.8, "HSE06": 16.7}, "barrier_to_one_step_mJ_per_m2": {"r²SCAN+rVV10": 10.6, "r²SCAN": 10.3, "PBEsol": 9.7, "LDA": 11.0, "HSE06": 9.8}, "agreement": "The methods agree on the sign of the wall's energy, and span 27% of the largest value. The methods agree on the sign of the barrier, and span 12% of the largest value.", "frame": "The wall lies in the xy plane, with the domain A above it and B below, and a step moves it upwards, so that B grows. From the non-polar parent, A's cations are shifted against its anions towards +x, and B's towards −x, and at a 90° wall both towards +z as well. A row is a line of atoms along x.", "in_r²SCAN+rVV10": {"single_domain": {"lattice_Å": {"a": 4.638, "c": 7.105}, "tensile_stress_GPa": {"a": 0.7, "c": 0.0}, "change_of_polarisation_as_the_wall_passes_by_Berry_phases_µC_per_cm2": 39.7}, "expansion_across_the_wall_pm": 6, "offset_of_A's_cation_lattice_from_B's_along_x_and_y_pm": [131, -1], "rows_across_the_wall": {"columns": "element, height above the wall (Å), shift along x (Å) from the middle of its three anions in the basal plane and the two along c", "rows": ["Li -8.7 -0.780", "Li -8.0 -0.780", "Li -7.6 -0.779", "Li -6.9 -0.782", "Li -6.5 -0.778", "Li -5.8 -0.784", "Li -5.4 -0.781", "Li -4.6 -0.783", "Li -4.3 -0.771", "Li -3.5 -0.773", "Li -3.2 -0.762", "Li -2.4 -0.729", "Li -2.0 -0.763", "Li -1.3 -0.729", "Li -0.9 -0.717", "Li -0.2 -0.719", "Li 0.2 0.719", "Li 0.9 0.717", "Li 1.3 0.729", "Li 2.0 0.763", "Li 2.4 0.729", "Li 3.2 0.762", "Li 3.5 0.773", "Li 4.3 0.771", "Li 4.6 0.783", "Li 5.4 0.781", "Li 5.8 0.784", "Li 6.5 0.778", "Li 6.9 0.782", "Li 7.6 0.779", "Li 8.0 0.780", "Li 8.7 0.780"]}, "bonds_and_charges": {"about": "An ion's neighbours are the counter-ions within 1.27 times the mean of its three shortest bonds.", "in_a_domain": {"Li": {"ions_by_number_of_neighbours": {"4": 2}, "shortest_mean_longest_bond_Å": [2.771, 2.785, 2.791], "least_and_most_Bader_charge": [0.9, 0.9]}, "I": {"least_and_most_Bader_charge": [-0.9, -0.9]}}, "within_2.9_Å_of_the_wall": {"Li": {"ions_by_number_of_neighbours": {"4": 10}, "shortest_mean_longest_bond_Å": [2.774, 2.788, 2.805], "least_and_most_Bader_charge": [0.9, 0.9]}, "I": {"least_and_most_Bader_charge": [-0.9, -0.9]}}, "the_same_at_the_top_of_the_step": {"Li": {"ions_by_number_of_neighbours": {"4": 11}, "shortest_mean_longest_bond_Å": [2.747, 2.801, 3.492], "least_and_most_Bader_charge": [0.9, 0.9]}, "I": {"least_and_most_Bader_charge": [-0.9, -0.9]}}}, "step": {"wall's_area_in_the_cell_Å2": 118.8, "images'_energies_meV": [0, 35, 79, 52, 26, 51, 79, 35, 0], "share_of_the_step's_dipole_by_formal_charges": [0.0, 0.1, 0.28, 0.41, 0.5, 0.58, 0.72, 0.9, 1.0], "furthest_move": "Li, by 1.29 Å", "order": "The cell's 2 moving rows go one after another.", "field_that_would_tilt_every_image_below_the_start_to_first_order_MV_per_cm": 11.0}}, "in_r²SCAN": {"lattice_Å": {"a": 4.681, "c": 7.179}, "tensile_stress_GPa": {"a": 0.7, "c": 0.0}, "change_of_polarisation_as_the_wall_passes_by_Berry_phases_µC_per_cm2": 39.3}, "in_PBEsol": {"lattice_Å": {"a": 4.63, "c": 7.024}, "tensile_stress_GPa": {"a": 0.6, "c": 0.0}, "change_of_polarisation_as_the_wall_passes_by_Berry_phases_µC_per_cm2": 39.3}, "band_edges": {"about": "On the k-mesh, with the potentials lined up in the middles of the domains.", "r²SCAN+rVV10": {"gap_of_a_single_domain_eV": 4.79, "gap_of_the_cell_with_walls_eV": 4.771, "shifts_of_its_valence_and_conduction_edges_eV": [0.02, 0.0]}, "HSE06": {"gap_of_a_single_domain_eV": 5.175, "gap_of_the_cell_with_walls_eV": 5.156, "shifts_of_its_valence_and_conduction_edges_eV": [0.02, 0.0]}}, "structure_in_r²SCAN+rVV10": {"about": "The atoms within 5.5 Å of the plane where the domains were joined, in Å.", "cell": [[7.105, 0.0, 0.0], [0.0, 16.723, 0.0], [0.0, 9.637, 39.117]], "atoms": ["Li -0.660 8.237 -5.415", "I 3.673 8.224 -5.417", "Li 2.889 10.795 -4.677", "I 0.118 10.805 -4.656", "Li -0.652 3.735 -4.295", "I 3.678 3.727 -4.318", "Li 2.899 6.289 -3.559", "I 0.124 6.308 -3.560", "Li -0.650 -0.772 -3.163", "I 3.677 -0.787 -3.202", "Li 2.889 1.782 -2.498", "I 0.097 1.806 -2.430", "Li -0.651 11.452 -2.044", "I 3.677 11.429 -2.080", "Li 2.889 13.997 -1.373", "I 0.098 14.025 -1.299", "Li -0.656 6.981 -0.975", "I 3.652 6.920 -0.953", "Li 2.896 9.492 -0.241", "I 0.099 9.530 -0.179", "Li 0.641 2.451 0.242", "I 3.437 2.414 0.180", "Li 4.192 4.963 0.975", "I -0.116 5.023 0.954", "Li 0.647 14.669 1.375", "I 3.439 14.641 1.301", "Li 4.187 0.492 2.046", "I -0.140 0.515 2.081", "Li 0.647 10.162 2.498", "I 3.439 10.138 2.430", "Li 4.186 12.715 3.165", "I -0.141 12.731 3.204", "Li 0.638 5.655 3.560", "I 3.412 5.636 3.560", "Li 4.188 8.209 4.295", "I -0.142 8.217 4.318", "Li 0.647 1.149 4.679", "I 3.419 1.138 4.657", "Li 4.196 3.707 5.416", "I -0.136 3.720 5.417"]}, "run_times": ["r²SCAN+rVV10 relaxation of the unit cell in our DFT code, with starts or steps proposed by the learned potential PET-MAD, and its Berry phases, 2 runs (4 atoms): 27 to 65 s each on 8 vCPUs (AMD EPYC, Intel Xeon).", "r²SCAN+rVV10 relaxations and elastic bands of a clean wall in our DFT code, with starts or steps proposed by the learned potential PET-MAD (140 atoms): 3,315 s on 16 vCPUs (Intel Xeon).", "r²SCAN+rVV10 single points in our DFT code, with a search for lower electronic states (140 atoms): 221 s on 16 vCPUs (AMD EPYC).", "LDA relaxation of the unit cell in our DFT code, with starts or steps proposed by the learned potential PET-MAD, and its Berry phases, 2 runs (4 atoms): 43 to 56 s each on 8 vCPUs (Intel Xeon).", "LDA single points in our DFT code, with a search for lower electronic states (140 atoms): 121 s on 16 vCPUs (AMD EPYC).", "HSE06 relaxation of the unit cell in our DFT code, with starts or steps proposed by the learned potential PET-MAD, 2 runs (4 atoms): 31 to 51 s each on 8 vCPUs (AMD EPYC, Intel Xeon).", "HSE06 single points in our DFT code, with a search for lower electronic states (140 atoms): 3,385 s on 16 vCPUs (Intel Xeon).", "r²SCAN relaxation of the unit cell in our DFT code, with starts or steps proposed by the learned potential PET-MAD, and its Berry phases, 2 runs (4 atoms): 21 to 28 s each on 8 vCPUs (AMD EPYC).", "r²SCAN relaxations and elastic bands of a clean wall in our DFT code, with starts or steps proposed by the learned potential PET-MAD (140 atoms): 3,414 s on 16 vCPUs (Intel Xeon).", "r²SCAN single points in our DFT code, with a search for lower electronic states (140 atoms): 242 s on 16 vCPUs (Intel Xeon).", "PBEsol relaxation of the unit cell in our DFT code, with starts or steps proposed by the learned potential PET-MAD, and its Berry phases, 2 runs (4 atoms): 21 to 49 s each on 8 vCPUs (AMD EPYC, Intel Xeon).", "PBEsol relaxations and elastic bands of a clean wall in our DFT code, with starts or steps proposed by the learned potential PET-MAD (140 atoms): 4,372 s on 16 vCPUs (Intel Xeon).", "PBEsol single points in our DFT code, with a search for lower electronic states (140 atoms): 241 s on 16 vCPUs (Intel Xeon)."]}